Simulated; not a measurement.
{"material": "Zr₂Si on GaN(000-1)", "family": "contacts to nitride semiconductors", "design": {"semiconductor": "GaN", "face": "(000-1)", "contact": "Zr2Si"}, "name": "Zr₂Si on GaN(000-1)", "semiconductor": "GaN", "semiconductor_face": "(000-1)", "contact": "Zr2Si", "contact_structure": "relaxed from COD 2310931", "contact_space_group": "I4/mcm", "spin": "none, so any magnetic order is left out", "terminating_element": null, "segregated_element": null, "method": "Periodic cells of alternating semiconductor and contact, each with two interfaces and its own orientation of the contact, which takes the strain. The learned potential PET-MAD chose each cell's endings and arrangement. Our DFT code then relaxed all but the semiconductor's middle in r²SCAN (PAW, 480 eV). A barrier joins r²SCAN's Fermi level to the bulk's HSE06 band edges through the electrostatic potential in that middle, with spin–orbit coupling in the valence edge. It is the named face's, and the interface energy is the mean of that face's and the opposite one's. The interface energy is against the bulk semiconductor and the strained contact, whose strain energy is the learned potential's, at the chemical potentials given, which are in the middle of any range that is left free, and against the pure element for any added atoms. That with no reservoir has each cell at the potentials that favour it least, of those that the two crystals allow. A relaxation has settled once its forces are under 0.12 eV/Å and the next step promises under 0.03 eV, or once they are under 0.35 eV/Å and two steps have gained under 0.03 eV.", "check_against_measurements": {"summary": "This method failed its comparison with measurements on such contacts. Against published electron barriers of 13 contacts on GaN and AlN, it was 1.16 eV off (root mean square), though studies of n-type and p-type layers differ by more than that among themselves. Within one study, the difference between two contacts was 1.00 eV off, which is worse than the 0.42 eV of predicting none. AlGaN₂, BN, most compounds and interface energies are unchecked. That comparison came before the search was made to favour stoichiometric faces, and a rerun of most of its cases was still worse than predicting none. The calculated gaps of GaN and AlN are 3.15 and 5.61 eV, against a measured 3.43 (Liu et al., MRS Proceedings) and 6.02 (Physical Review B 82, 075208, 2010). So these values are this method's, and aren't known to be a real contact's.", "properties": {}}, "notes": ["on this polar face the barrier is rough, as the potential's slope in the semiconductor's middle is followed in a straight line to the face", "every interface is clean and at 0 K; the search lets the outer 3 to 4 Å of each crystal mix, which for a reactive metal can take up most or all of the contact, as that may be only 11 Å thick", "the search is short and can miss the lowest arrangement, and the barriers have no image lowering or band bending", "the k-mesh is shifted to leave out the zone's centre, so states at a band's very edge aren't sampled; a negative barrier means that the Fermi level lies in the band, and its size is rough", "VASP supplied the band edges' small steps from the k-mesh to the true extrema, and the spin–orbit shift", "in choosing the cells, any more or less N than a stoichiometric face has was priced at whichever end of the semiconductor's range of chemical potentials favours it least", "the search could add or remove outer atoms, so the element that meets the contact needn't be the one that usually ends this face"], "caution": "Some of these results are doubtful; see the notes after them.", "electron_barrier_eV": 1.56, "hole_barrier_eV": 1.59, "hse06_band_gap_eV": 3.15, "interface_energy_J_per_m2": -1.85, "interface_energy_with_no_reservoir_J_per_m2": -0.1, "values_are": "means over the cells", "cells_without_a_result": 0, "barrier_standard_error_eV": 0.27, "barrier_standard_error_is": "from the 0.27 eV by which such a contact's cells usually scatter", "chemical_potentials_against_the_elements_eV": {"Ga": -0.65, "N": -0.65, "Zr": -0.63, "Si": -1.25}, "cells": [{"contact_face": "(110)", "contact_strains_percent": [4.3, 2.0], "area_angstrom2": 26.4, "formula": "Ga22N27Si6Zr16", "electron_barrier_eV": 1.56, "hole_barrier_eV": 1.59, "interface_energy_J_per_m2": -1.85, "rough_electron_barrier_at_the_opposite_face_eV": 1.43, "depth_of_the_deepest_atom_whose_bonding_differs_from_the_bulks_angstrom": 5.2, "k_mesh": [6, 6, 1], "largest_force_eV_per_angstrom": 0.097, "relaxation_settled": true, "thickest_mixed_layer_angstrom": 1.4, "contact_atoms": 22, "contact_atoms_over_3.6_angstrom_from_the_semiconductors": 10, "structure_from_the_learned_potential": {"lattice_angstrom": [[4.783, 2.761, 0.0], [-4.783, 2.761, 0.0], [-0.615, 2.177, 38.077]], "species": ["Zr", "Zr", "Zr", "N", "N", "N", "Zr", "Zr", "N", "N", "N", "Ga", "Ga", "Ga", "Ga", "Ga", "Ga", "N", "N", "N", "Ga", "Ga", "Ga", "N", "N", "N", "Ga", "Ga", "Ga", "N", "N", "N", "Ga", "Ga", "Ga", "N", "N", "N", "Ga", "Ga", "Ga", "N", "N", "N", "Ga", "Ga", "Ga", "N", "N", "N", "Ga", "N", "N", "N", "Zr", "Zr", "Zr", "Si", "Si", "Zr", "Zr", "Zr", "Zr", "Si", "Si", "Zr", "Zr", "Zr", "Zr", "Si", "Si"], "cartesian_positions_angstrom": [[3.09, 1.904, -13.609], [-0.078, 1.993, -12.853], [1.427, 4.598, -12.851], [1.715, 2.696, -11.808], [-1.746, 2.713, -11.724], [-0.032, 0.166, -11.726], [3.187, 3.651, -10.414], [-3.157, 3.71, -10.418], [-0.001, 1.732, -9.04], [3.085, 1.906, -9.037], [-3.092, 1.903, -9.039], [-1.504, 2.807, -8.052], [1.496, 2.822, -8.047], [0.012, 5.428, -8.052], [-1.582, 2.766, -5.54], [0.002, -0.014, -5.54], [1.585, 2.766, -5.539], [-3.188, 3.68, -4.884], [3.189, 3.68, -4.885], [-0.0, 3.681, -4.855], [-3.188, 3.682, -2.917], [3.188, 3.682, -2.917], [0.0, 3.682, -2.917], [-1.594, 2.761, -2.277], [0.0, 0.0, -2.277], [1.594, 2.761, -2.277], [-1.594, 2.761, -0.32], [0.0, 0.0, -0.32], [1.594, 2.761, -0.32], [-3.188, 3.682, 0.32], [3.188, 3.682, 0.32], [0.0, 3.682, 0.32], [-3.188, 3.682, 2.277], [3.188, 3.682, 2.277], [0.0, 3.682, 2.277], [-1.594, 2.761, 2.917], [0.0, 0.0, 2.917], [1.594, 2.761, 2.917], [-1.593, 2.764, 4.867], [0.001, 0.003, 4.875], [1.595, 2.764, 4.865], [-3.183, 3.682, 5.506], [3.188, 3.69, 5.503], [-0.004, 3.681, 5.506], [-3.17, 3.754, 7.458], [0.052, 3.636, 7.455], [3.119, 3.667, 7.452], [-0.003, 5.527, 8.016], [1.595, 2.766, 8.139], [-1.592, 2.764, 8.144], [-0.009, 5.529, 9.876], [-3.362, 3.536, 10.923], [-0.032, 3.915, 10.943], [-1.362, 0.852, 10.981], [-1.585, 2.761, 10.26], [1.612, 2.75, 11.493], [0.073, 5.489, 12.695], [0.027, 2.674, 13.854], [-2.276, 4.043, 13.851], [2.396, 4.046, 14.612], [-0.676, 4.149, 16.108], [0.84, 1.248, 16.104], [2.464, 4.083, 17.6], [-2.316, 4.082, 18.414], [0.074, 2.699, 18.414], [0.073, 5.462, 19.265], [1.706, 2.764, 20.717], [-1.556, 2.635, 20.719], [0.058, 5.47, 22.27], [0.101, 2.715, 23.008], [-2.319, 4.052, 23.008]]}, "structure_relaxed_in_r2scan": {"lattice_angstrom": [[4.783, 2.761, 0.0], [-4.783, 2.761, 0.0], [-0.625, 2.183, 38.024]], "species": ["Zr", "Zr", "Zr", "N", "N", "N", "Zr", "Zr", "N", "N", "N", "Ga", "Ga", "Ga", "Ga", "Ga", "Ga", "N", "N", "N", "Ga", "Ga", "Ga", "N", "N", "N", "Ga", "Ga", "Ga", "N", "N", "N", "Ga", "Ga", "Ga", "N", "N", "N", "Ga", "Ga", "Ga", "N", "N", "N", "Ga", "Ga", "Ga", "N", "N", "N", "Ga", "N", "N", "N", "Zr", "Zr", "Zr", "Si", "Si", "Zr", "Zr", "Zr", "Zr", "Si", "Si", "Zr", "Zr", "Zr", "Zr", "Si", "Si"], "cartesian_positions_angstrom": [[3.09, 1.903, -13.512], [-0.077, 1.986, -12.876], [1.434, 4.604, -12.876], [1.713, 2.699, -11.82], [-1.747, 2.711, -11.723], [-0.03, 0.165, -11.726], [3.193, 3.652, -10.414], [-3.156, 3.699, -10.414], [-0.002, 1.723, -9.017], [3.082, 1.907, -9.032], [-3.083, 1.908, -9.018], [-1.514, 2.794, -8.032], [1.507, 2.815, -8.031], [0.014, 5.443, -8.032], [-1.585, 2.769, -5.538], [-0.001, -0.01, -5.538], [1.584, 2.768, -5.537], [-3.189, 3.683, -4.881], [3.188, 3.683, -4.881], [-0.0, 3.683, -4.856], [-3.188, 3.682, -2.917], [3.188, 3.682, -2.917], [0.0, 3.682, -2.917], [-1.594, 2.761, -2.277], [0.0, 0.0, -2.277], [1.594, 2.761, -2.277], [-1.594, 2.761, -0.32], [0.0, 0.0, -0.32], [1.594, 2.761, -0.32], [-3.188, 3.682, 0.32], [3.188, 3.682, 0.32], [0.0, 3.682, 0.32], [-3.188, 3.682, 2.277], [3.188, 3.682, 2.277], [0.0, 3.682, 2.277], [-1.594, 2.761, 2.917], [0.0, 0.0, 2.917], [1.594, 2.761, 2.917], [-1.597, 2.762, 4.868], [-0.002, -0.0, 4.879], [1.591, 2.76, 4.869], [-3.185, 3.68, 5.51], [3.184, 3.687, 5.503], [-0.006, 3.677, 5.508], [-3.177, 3.745, 7.467], [0.042, 3.635, 7.464], [3.118, 3.664, 7.456], [-0.01, 5.523, 8.023], [1.591, 2.762, 8.153], [-1.598, 2.758, 8.155], [-0.032, 5.522, 9.883], [-3.378, 3.519, 10.942], [-0.062, 3.908, 10.954], [-1.38, 0.849, 11.006], [-1.603, 2.75, 10.265], [1.587, 2.743, 11.458], [0.066, 5.482, 12.71], [0.054, 2.68, 13.867], [-2.284, 4.057, 13.87], [2.413, 4.083, 14.613], [-0.646, 4.148, 16.113], [0.856, 1.235, 16.123], [2.491, 4.083, 17.597], [-2.295, 4.083, 18.404], [0.098, 2.704, 18.405], [0.088, 5.466, 19.253], [1.726, 2.769, 20.683], [-1.542, 2.629, 20.68], [0.062, 5.476, 22.221], [0.118, 2.725, 22.963], [-2.31, 4.04, 22.963]]}}], "notes_on_the_results": {"notes": ["in cell 1 one or more of the contact's atoms have at least four N neighbours, as in their nitride, which the mixed layer's thickness can miss; the barrier is that of this reacted interface", "in cell 1 the two interfaces together hold much more N than the semiconductor's formula gives, as the search could add and remove atoms; a real contact with less N to draw on could have another barrier", "a negative interface energy may mean that the two crystals gain by reacting, or may come from where a free chemical potential was put in its range. The barrier is that of the arrangements found, and another search could give a different one", "the search could add or remove atoms at the chemical potentials given, as if from a reservoir, and the interface energy includes what that gained; had the two crystals been their only source, with pure elements left over, the same cells would give −0.10 J/m², or less if those elements reacted in turn"]}, "run_times": ["structure search with the learned potential PET-MAD, 3 runs (71 to 149 atoms): 308 to 688 s each on 16 vCPUs (AMD EPYC).", "r²SCAN relaxation in our DFT code (71 atoms): 77 s on 16 vCPUs (AMD EPYC).", "r²SCAN single point in our DFT code (71 atoms): 158 s on 16 vCPUs (AMD EPYC)."]}